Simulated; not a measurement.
{"fragment": "Ti(N(CH3)2)2Cl2", "formula": "TiC4H12N2Cl2", "covered_by": "Ti*, 24 in the cell, or 17.6 a nm²", "face": "C54-TiSi₂(111)", "about": "Part of a network of reactions for the thermal atomic layer deposition of TiSi2 on itself. The slab was cut from the crystal at rev-vdW-DF2's lattice (a = 4.805, b = 8.267, c = 8.541 Å), and is 6.9 Å thick, with its lowest 42% of atoms held and Si outermost. In rev-vdW-DF2 it had the lowest surface energy of 26 endings of 9 low-index faces that aren't polar, each in its smallest cell, at chemical potentials midway between those of the film's equilibria with its two neighbouring solids. In rev-vdW-DF2's tests of this slab with Cl, CO and an adatom, a finer k-mesh than the energies' moved an energy of adsorption by up to 0.01 eV (1.1%), a wider cell (where the site was the same) by 0.006 eV (0.5%), and more held layers by 0.04 eV (3.5%), where the percentages are of those energies' mean size. The film is taken to be this form of the crystal, though it may grow in another, or be amorphous.", "method": "Plane-wave PAW DFT in our DFT code. rev-vdW-DF2 made the structures and vibrations, from starts that learned potentials proposed, and r²SCAN+rVV10, optB88-vdW and RPBE are single points on those structures. optB88-vdW is close kin to rev-vdW-DF2, so their agreement shows little. RPBE has no dispersion, so it binds large fragments too weakly, to the slab and to each other. A star marks what is adsorbed. Energies are electronic, with no zero-point energy unless they say so. PET-MAD ran with D3 dispersion. The slab is Ti24Si48, with its lowest 30 atoms held, in a cell of 1.36 nm² by 27.5 Å, with a dipole correction. Its k-mesh is 2×2 shifted for structures and 3×3 for energies, which are extrapolated from a Gaussian smearing of 0.2 eV. Each energy had a search for lower electronic states. rev-vdW-DF2's also tested for a magnet, and the other methods have spin only where it found one. In a bond or a structure the slab's atoms are marked (s) and the layer's (l), and z is from the slab's highest atom under the layer alone. Atoms count as bonded within 1.22 times the sum of their covalent radii plus 0.1 Å, and hollows of different stacking aren't told apart. Wavenumbers are with the slab held still, so by the reduced mass the stretch of a bond to one of its atoms is too low, by up to about half where that atom is much the lighter. The layer is held still too, so the stretch of a heavy atom's bond to one of its light atoms can be several times too low. The layer serves as the surface. Its atoms stay near their places in the lowest arrangement found in which all touch the slab, and none of the slab's moves by over about 1.8 Å. Each energy is taken against that layer alone. Whatever the equation names is added to the whole layer. Whether such a layer would form, or last at a process's temperature, isn't tested here.", "the_layer_alone_in_rev-vdW-DF2": {"copies_by_their_bonds": {"Ti to 2 Si": 6, "Ti to 1 Si": 6, "Ti to 4 Si and 2 Ti": 6, "Ti to 3 Si and 1 Ti": 6}, "contacts_of_bonding_length_between_copies": {"Ti–Ti": 78}, "it_rebuilds_the_face": "It moves atoms of the slab by up to about 0.9 Å."}, "known_errors": ["Against 9 binding energies of H, O and small molecules on Ru, Rh and Ir, derived from measurements, the mean absolute error was 0.33 eV (29% of the mean size) in rev-vdW-DF2, 0.49 (43%) in r²SCAN+rVV10, 0.33 (29%) in optB88-vdW and 0.29 (25%) in RPBE. In rev-vdW-DF2, all of them were too strong. RPBE's error is mostly that of NH₃ and two alkanes, which it binds too weakly or not at all. In rev-vdW-DF2, 7 differences between them of over 0.2 eV (0.61 on average) were 25% off, and 100% had the right sign. So rev-vdW-DF2 missed our pass mark (0.2 eV and 25%, with differences under 50% off and 85% right in sign). Trends between faces are barely tested. No measured case had a halogen, a precursor or a large ligand, or was on Mo or a compound.", "In all 26 whole reactions that were checked against tabulated enthalpies (of metal halides, carbonyls and RuO₄), all four methods put the way from the gaseous precursor to the film too far uphill, by a mean 1.6 to 1.9 eV a molecule (47% to 57% of the mean size). Their spread doesn't show this error, and how it's shared among the steps is unknown.", "That check is of clean faces. Among spectators only two values were checked, water's binding among O on Ru and CO's barrier to burning among O on Rh (with 0.44 of a layer, against the measured 0.5), and the mean absolute error was 0.18 eV (20% of the mean size) in rev-vdW-DF2, 0.33 (37%) in r²SCAN+rVV10, 0.18 (21%) in optB88-vdW and 0.27 (30%) in RPBE. These are too few for a pass.", "A lower arrangement may exist. A fragment that is no step's reactant has seldom had such a start.", "Of 161 random states and tops on covered faces, a search twice as long from another seed found one lower by over 0.1 eV for 29 (18%), by 1.12 eV at most, and only a higher one for 25. It found one for 1 of the 2 that had none.", "In 14 random cases with no spin in the narrower cells, VASP's r²SCAN+rVV10 gave the saddles' heights over their two ends within 0.008 eV of this program's on average (1.0% of their mean size), and 0.04 eV at worst."], "search": "The learned potential PET-MAD relaxed 112 starts, and then 96 changes to the lowest. The starts brought the free molecule down onto the layer, and as that could bond its centre to the surface, 72 more were docked. Another learned potential relaxed the lowest again, with more starts. DFT relaxed 5 of the proposed structures.", "reaction": "Ti(N(CH3)2)2Cl2(g) → Ti(N(CH3)2)2Cl2*", "its_energy_eV": {"covered": {"rev-vdW-DF2": -4.62, "r²SCAN+rVV10": -4.81, "optB88-vdW": -4.69, "RPBE": -2.27, "range": "2.54 eV, 62% of their mean size (0.19 eV without RPBE)", "signs": "agree"}, "clean": {"rev-vdW-DF2": -1.73, "r²SCAN+rVV10": -1.84, "optB88-vdW": -1.83, "RPBE": 0.17}}, "rise_from_the_clean_face_eV": {"rev-vdW-DF2": -2.88, "r²SCAN+rVV10": -2.96, "optB88-vdW": -2.87, "RPBE": -2.45, "range": "0.51 eV, 18% of their mean size (0.09 eV without RPBE)", "signs": "agree"}, "in_rev-vdW-DF2": {"bonded": "Ti to 5 Ti; N to 1 Ti (×2); C to 1 Ti (×2); H to 1 Ti (×2); Cl to 2 Ti (×2)", "bonded_on_the_clean_face": "Ti to 2 Si and 1 Ti; N to 1 Si (×2)", "bonds_to_the_slab_Å": {"Ti1–Ti(l)": [2.71, 2.82, 2.84, 3.17, 3.42], "N6–Ti(l)": [2.15], "C7–Ti(l)": [2.57], "H10–Ti(l)": [2.06], "N15–Ti(l)": [2.1], "C16–Ti(l)": [2.5], "H17–Ti(l)": [2.13], "Cl20–Ti(l)": [2.58, 2.62], "Cl21–Ti(l)": [2.48, 2.69]}, "own_bonds_Å": {"Ti1–N6": 2.2, "C2–N6": 1.48, "N6–C7": 1.45, "Ti1–N15": 2.14, "C11–N15": 1.47, "N15–C16": 1.47, "Ti1–Cl20": 2.52, "Ti1–Cl21": 2.5}, "bader_charge_e": "not given, as its basins were doubtful", "work_function_eV": {"the_layer_alone": 3.52, "with_it": 3.16}, "moment_of_the_cell_μB": {"the_layer_alone": 4.54, "with_it": 1.74}, "wavenumbers_cm-1": "66 79 87 103 113 131 143 159 173 177 181 187 195 200 222 234 238 248 258 284 285 314 345 357 478 500 536 876 889 1000 1032 1055 1064 1076 1104 1105 1109 1170 1189 1312 1359 1394 1396 1411 1419 1437 1437 1445 1445 1508 1511 2565 2635 2703 2864 2874 2879 2902 2905 2923 2953 3040 3043", "sum_of_the_atoms_moments_without_their_signs_μB": {"about": "Some moments are opposed, so a change in the cell's moment may be one of their order.", "the_layer_alone": 5.0, "with_it": 3.8}, "structure_Å": "Ti1 0.00 0.00 3.79; C2 -1.31 -2.36 5.52; H3 -1.66 -1.79 6.40; H4 -0.27 -2.65 5.69; H5 -1.92 -3.29 5.47; N6 -1.47 -1.56 4.29; C7 -2.89 -1.26 4.17; H8 -3.51 -2.17 3.93; H9 -3.32 -0.83 5.10; H10 -3.07 -0.46 3.41; C11 1.13 2.40 5.50; H12 0.17 2.85 5.23; H13 1.89 3.21 5.49; H14 1.06 2.01 6.53; N15 1.49 1.34 4.55; C16 2.86 0.89 4.80; H17 3.37 0.53 3.85; H18 2.92 0.01 5.47; H19 3.49 1.70 5.20; Cl20 -1.80 1.75 4.07; Cl21 1.52 -1.96 4.09; Ti(l) -0.82 2.27 1.74; Ti(l) 2.30 -1.52 1.78; Ti(l) 2.03 1.52 2.53; Ti(l) -0.62 -2.44 2.53; Ti(l) 0.28 -0.15 1.10; Ti(l) -3.56 -1.52 1.71; Ti(l) -3.81 1.67 2.40"}, "doubts": ["Some of these results are doubtful; see the notes after them."], "notes_on_the_results": {"doubts": ["Ti(N(CH3)2)2Cl2* had the program's warning on its electronic state: changed order.", "In rev-vdW-DF2 1 of 5 starts of Ti(N(CH3)2)2Cl2* didn't stay as they were. The lowest of those became Ti(N(CH3)2)2Cl* + Cl*, 0.04 eV above the given state, which may be short-lived.", "On PET-MAD 53 of 112 starts of Ti(N(CH3)2)2Cl2* broke up, so it may split as it lands. Its state is only the lowest that stayed whole."]}, "run_times": ["a search for a fragment's layers with the learned potential PET-MAD (104 atoms): 3,936 s on 16 vCPUs (AMD EPYC).", "anneals by molecular dynamics, and relaxations with a learned potential, and not DFT (96 atoms): 111 s on one shared H100.", "relaxations with a learned potential, and not DFT, 2 runs (96 to 117 atoms): 1 to 103 s each on one shared H100.", "rev-vdW-DF2 relaxation of a slab in our DFT code, 10 runs (96 to 117 atoms): 233 to 966 s each on 16 vCPUs (AMD EPYC, Intel Xeon).", "rev-vdW-DF2 single point on a slab in our DFT code, with a search for lower electronic states, 3 runs (96 atoms): 186 to 1,286 s each on 16 vCPUs (AMD EPYC).", "a search for a fragment's poses with the learned potential PET-MAD (117 atoms): 2,937 s on 16 vCPUs (Intel Xeon).", "r²SCAN+rVV10 single point on a slab in our DFT code, with a search for lower electronic states (96 atoms): 538 s on 16 vCPUs (AMD EPYC).", "optB88-vdW single point on a slab in our DFT code, with a search for lower electronic states (96 atoms): 367 s on 16 vCPUs (AMD EPYC).", "RPBE single point on a slab in our DFT code, with a search for lower electronic states (96 atoms): 251 s on 16 vCPUs (AMD EPYC).", "rev-vdW-DF2 single point on a slab in our DFT code, with a search for lower electronic states, 2 runs (117 atoms): 575 to 777 s each on 32 vCPUs (AMD EPYC).", "rev-vdW-DF2 force constants of an adsorbate by finite differences in our DFT code, 4 runs (117 atoms): 916 to 1,305 s each on 16 vCPUs (AMD EPYC).", "r²SCAN+rVV10 single point on a slab in our DFT code, with a search for lower electronic states (117 atoms): 559 s on 32 vCPUs (AMD EPYC).", "optB88-vdW single point on a slab in our DFT code, with a search for lower electronic states (117 atoms): 182 s on 32 vCPUs (AMD EPYC).", "RPBE single point on a slab in our DFT code, with a search for lower electronic states (117 atoms): 184 s on 32 vCPUs (AMD EPYC)."]}